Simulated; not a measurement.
{"title": "A molecule breaks one of a surface atom's bonds (the etchant: H₃PO₄; the proton's relay: none; the surface: β-Si₃N₄(0001) with 6.0 NH₂ and 6.0 NH per nm²; the site: 1; the bond: to *NH (a back bond); the atom's end groups: (OH); the atom's bonds to the solid: 3)", "sort": "a molecule breaks one of a surface atom's bonds", "series": [{"series": "A molecule breaks one of a surface atom's bonds (the proton's relay: none; the surface: β-Si₃N₄(0001) with 6.0 NH₂ and 6.0 NH per nm²; the site: 1; the bond: to *NH (a back bond); the atom's end groups: (OH); the atom's bonds to the solid: 3)", "what_changes": "the etchant", "here": "H₃PO₄"}, {"series": "A molecule breaks one of a surface atom's bonds (the etchant: H₃PO₄; the proton's relay: none; the surface: β-Si₃N₄(0001) with 6.0 NH₂ and 6.0 NH per nm²; the site: 1; the atom's end groups: (OH); the atom's bonds to the solid: 3; the kind of bond: one to the solid)", "what_changes": "the bond", "here": "to *NH (a back bond)"}, {"series": "A molecule breaks one of a surface atom's bonds (the etchant: H₃PO₄; the proton's relay: none; the atom's end groups: (OH); the atom's bonds to the solid: 3; the kind of bond: one to the solid)", "what_changes": "the surface and its site, and where an atom has unlike bonds the one that breaks", "here": "β-Si₃N₄(0001) with 6.0 NH₂ and 6.0 NH per nm²; site 1; (*N)₂(*NH)Si(OH); bond to *NH (a back bond)"}, {"series": "A molecule breaks one of a surface atom's bonds (the etchant: H₃PO₄; the proton's relay: none; the surface: β-Si₃N₄(0001) with 6.0 NH₂ and 6.0 NH per nm²; the site: 1; the atom's end groups at first: (OH); the kind of bond: one to the solid; the earlier steps' gas: H₂O)", "what_changes": "the number of earlier steps on that atom, and where an atom has unlike bonds the one that breaks", "here": "0, (*N)₂(*NH)Si(OH), bond to *NH (a back bond)"}], "method": "The structures were to be converged with r²SCAN+rVV10 on a slab, in VASP 6.6.1, after any search for them with a learned potential.", "no_result": "The search hadn't ended after 373 DFT calculations. Nor did the potential find a product that holds together.", "run_times": ["relaxations with the learned potential PET-MAD and D3(BJ) (158 atoms): 111 s on 8 vCPUs (AMD EPYC).", "r²SCAN+rVV10 relaxation in VASP, with the learned potential PET-MAD choosing the steps, 2 runs (158 atoms): 597 to 795 s each on 16 vCPUs (AMD EPYC).", "r²SCAN+rVV10 single point in VASP, after a rough start in RPBE, 7 runs (158 to 166 atoms): 287 to 413 s each on 32 vCPUs (AMD EPYC, Intel Xeon).", "search for the lowest product with the learned potential PET-MAD and D3(BJ), 2 runs (166 atoms): 382 to 632 s each on 16 vCPUs (AMD EPYC).", "search for the step's paths with the learned potential PET-MAD and D3(BJ) (166 atoms): 18,882 s on 16 vCPUs (AMD EPYC).", "starts for a second search with the learned potential PET-MAD and D3(BJ) (166 atoms): 697 s on 8 vCPUs (AMD EPYC).", "searches for saddles and their ends with a learned potential, and not DFT (166 atoms): 163 s on one shared H100.", "r²SCAN+rVV10 relaxation in VASP, with the learned potential PET-MAD choosing the steps, 5 runs (158 to 166 atoms): 438 to 2,213 s each on 32 vCPUs (AMD EPYC, Intel Xeon).", "r²SCAN+rVV10 relaxation of a molecule in VASP, with the learned potential PET-MAD choosing the steps (8 atoms): 439 s on 8 vCPUs (AMD EPYC).", "r²SCAN+rVV10 single point of a molecule in VASP, after a rough start in RPBE (8 atoms): 130 s on 8 vCPUs (AMD EPYC).", "r²SCAN+rVV10 search for saddles and their ends in VASP, with the learned potential PET-MAD choosing the steps (166 atoms): 86,521 s on 32 vCPUs (Intel Xeon)."]}